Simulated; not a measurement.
{"formula": "Rb2TiO3", "space_group": "Cmce", "property": "orbital make-up of the electronic states", "method": {"name": "r²SCAN, with Löwdin's projections of the states", "program": "our DFT code", "known_error": "In our tests on 61 crystals, our DFT code and VASP agreed within 0.05 eV on a centre and 1 point on a share nine times in ten, but another choice of orbitals often changes a share by 10 to 60% of itself, and typically moves a centre by 0.1 eV, or by 0.3 for an early metal's d and 0.7 for a metal's p."}, "notes": ["Our DFT code projects the states on free atoms' orbitals, made orthogonal by Löwdin's method, and our own script averages over energy, so counts and shares are approximate.", "A shell's centre is the mean energy of the middle 80% of its filled states, over all its element's atoms, and its marks are the means around their 10% and 90% points. Its count includes its share of the bonds, so a formally empty shell has one too.", "What a shell has below the lowest energy that is counted, as in the 2s bands of N, O and F, is left out, so its count can be short.", "Energies are from the valence-band top, and states are counted down to −12 eV, or −17 for Rb 4p. A shell may have gaps between its marks, so its centre is a mean and needn't be a level. Weight in a distant band can pull a mark far out, and the centre too.", "The shares of the highest filled and the lowest empty state are means over any states that are degenerate with them. Those within 0.3 eV can differ, since a flatter band nearby can outweigh that state.", "The rest of the states lies in shells that aren't named, such as most elements' outer s, or in no orbital, as between the atoms. Most metals' empty p shells aren't projected on, so their neighbours' counts and shares take in part of that weight.", "These states are calculated without spin–orbit coupling, which would split Rb 4p.", "The remaining notes are on the crystal's structure and ground state.", "A real form can lie above another if it is made at high pressure or temperature. DFT can also misrank two forms, as r²SCAN puts rutile above anatase, and hcp Co above bcc.", "In a wide-gap oxide of Ti, V, Nb, Ta, Mo or W, the gap in r²SCAN is typically 0 to 15% below the measured edge of absorption, by our tests."], "structure": {"cell": {"a": 6.008, "b": 11.936, "c": 13.338}, "sites": [["Rb", "8f", 0, 0.0578, 0.1368], ["Rb", "8f", 0, 0.131, 0.5738], ["Ti", "8f", 0, 0.2456, 0.33], ["O", "8e", 0.25, 0.2775, 0.25], ["O", "8f", 0, 0.1018, 0.362], ["O", "8f", 0, 0.1684, 0.9378]], "relaxed_in": "r²SCAN", "starting_structure": "a calculated one from the Materials Project"}, "values": {"filled_shells": {"Rb 4p": {"electrons_per_atom": 6.0, "centre_eV": -9.14, "lower_mark_eV": -9.5, "upper_mark_eV": -8.8}, "Ti 3d": {"electrons_per_atom": 2.2, "centre_eV": -1.91, "lower_mark_eV": -3.0, "upper_mark_eV": -0.9}, "O 2p": {"electrons_per_atom": 5.0, "centre_eV": -1.21, "lower_mark_eV": -2.7, "upper_mark_eV": -0.1}}, "shares_within_0.3_eV_of_the_valence_band_top_percent": {"O 2p": 96, "Ti 3d": 1, "the rest": 3}, "shares_within_0.3_eV_of_the_conduction_band_bottom_percent": {"Ti 3d": 81, "O 2p": 11, "the rest": 8}, "shares_of_the_highest_filled_state_percent": {"O 2p": 96, "the rest": 3}, "shares_of_the_lowest_empty_state_percent": {"Ti 3d": 79, "O 2p": 9, "the rest": 12}}, "ground_state": {"method": "r²SCAN", "program": "our DFT code", "energy_above_hull_meV_per_atom": 6, "magnetic_order": "none"}, "notes_on_the_results": {"notes": ["The highest energy at which Rb 4p holds most of the states is −8.74 eV, and the next band begins 5.75 eV above that.", "The remaining notes are on the crystal's structure and ground state.", "The crystal lies 6 meV per atom above another structure of this formula, one built by analogy with a form of K₂TiO₃, in space group Cmcm."]}, "run_times": {"this_property": ["Our DFT code, r²SCAN single point with density of states (24 atoms, 75 k-points, 605-point k-mesh for the density of states): 50 s on 16 vCPUs (AMD EPYC)."]}}